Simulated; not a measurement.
{"formula": "Fe3CoB4", "space_group": "Pm", "property": "magnetic ground state among collinear orders", "method": {"name": "r²SCAN", "program": "dft", "known_error": "On metals of V to Ni other than oxides and halides in our tests, it told rightly whether a magnet has a net moment or is an antiferromagnet in 82 of 96, made strong magnets' net moments 14% too large on average, and gave moments to 13 of 22 that have no magnetic order. Its competing phases and elements may have used one too. Put on one zero, their energies agreed within 0.13 meV per atom in nine of ten, but about one magnetic run in fifty ended in another state."}, "notes": ["The moments are spins alone, and a site's is that within a sphere whose radius is about 0.4 of its atom's shortest bond.", "A label such as Fe1 counts that element's sites, in the structure's order.", "r²SCAN puts the magnetic metals Cr, Fe and Co too low in energy beside many of their compounds, so one that has been made can seem unstable, most of all where that element is among its competing phases.", "r²SCAN can give a metal moments that are too large, or that the real one lacks, and can choose the wrong order."], "caution": "Some of these results are doubtful; see the notes after them.", "values": {"magnetic_order": "antiferromagnetic", "kind_of_order_is_decided_in_this_method": true, "net_moment_μB_per_formula_unit": 0.0, "site_moments_μB": {"Fe1": [1.92, -1.92], "Fe2": [1.94, -1.94], "Fe3": [2.12, -2.12], "Co": [0.09, -0.09], "B1": [0.04, -0.04], "B2": [0.05, -0.05], "B4": [0.06, -0.06]}, "list_of_orders": [{"order": "the ground state's order (spins opposed in none of the Fe1–Fe3 pairs at 2.56 Å, none at 2.58 Å, none of the Fe2–Fe3 pairs at 2.63 Å and all of the Fe1–Fe2 pairs at 2.94 Å)", "energy_meV_per_magnetic_atom": -37}, {"order": "spins opposed in none of the Fe1–Fe3 pairs at 2.56 Å, none at 2.58 Å, all of the Fe2–Fe3 pairs at 2.63 Å and none of the Fe1–Fe2 pairs at 2.94 Å", "energy_meV_per_magnetic_atom": -7.1}, {"order": "parallel spins", "energy_meV_per_magnetic_atom": 0}, {"order": "spins opposed in all of the Fe1–Fe3 pairs at 2.56 Å, none at 2.58 Å, none of the Fe2–Fe3 pairs at 2.63 Å and all of the Fe1–Fe2 pairs at 2.94 Å", "energy_meV_per_magnetic_atom": 16.7}]}, "structure": {"cell": {"a": 4.012, "b": 2.949, "c": 5.389, "beta": 90.88}, "sites": [["Fe", "1a", 0, 0, 0], ["Fe", "1a", 0.2509, 0, 0.5112], ["Fe", "1b", 0.4905, 0.5, 0.8672], ["Co", "1b", 0.751, 0.5, 0.3609], ["B", "1a", 0.498, 0, 0.1586], ["B", "1a", 0.7544, 0, 0.6405], ["B", "1b", 0.2572, 0.5, 0.2259], ["B", "1b", 0.9825, 0.5, 0.715]], "relaxed_in": "r²SCAN", "starting_structure": "a calculated one from the Open Quantum Materials Database"}, "ground_state": {"method": "r²SCAN", "program": "dft", "energy_above_hull_meV_per_atom": 30}, "notes_on_the_results": {"notes": ["By their coarse meshes of k-points, the list's energies can be several meV off.", "Spins are parallel out to 2.83 Å, and opposed in all of the Fe1–Fe2 pairs at 2.92 Å and in none of the Fe1–Fe1 pairs at 2.95 Å.", "This is the lowest state found from 30 collinear starts. The list's distances and energies, per Fe, are from rougher runs with fewer k-points, on the structure relaxed from parallel spins. With the two compared states relaxed and with the full k-points, this state lies 44 meV per Fe below parallel spins. The list leaves out further states, from +11.2 up."]}}